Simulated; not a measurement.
{"formula": "C2H2KN9", "space_group": "P2_1/c", "property": "band gap", "method": {"name": "HSE06, without phonons or spin–orbit coupling, but for the values that name the coupling", "program": "dft", "known_error": "In our tests on crystals other than halides to which it gave 4 to 6 eV, HSE06 missed 14 measured band gaps by 0.4 eV on average, nearly always too narrow, and 28 edges of absorption by as much, either way."}, "notes": ["HSE06's band edges were sought on its k-mesh, at points where the ground state's bands lie at or near their edges, and where its own levels pointed to a narrower gap. So a place that symmetry doesn't fix is usually taken from those bands, and is only rough.", "Coordinates of k are in the reciprocal axes of the conventional cell."], "values": {"band_gap_eV": 4.87, "gap_type": "indirect", "valence_top_at": "zone-boundary point k = (0, 0, 0.5)", "conduction_bottom_at": "near k = (0.39, 0, −0.42)", "least_direct_gap_eV": 4.9, "least_direct_gap_at": "near k = (0.1, 0.05, −0.51)", "band_gap_with_spin_orbit_eV": 4.87}, "structure": {"cell": {"a": 7.731, "b": 11.837, "c": 7.179, "beta": 101.21}, "sites": [["K", "4e", 0.1431, 0.238, 0.0725], ["C", "4e", 0.1813, 0.5604, 0.1977], ["C", "4e", 0.4889, 0.6022, 0.1745], ["N", "4e", 0.0158, 0.595, 0.1847], ["N", "4e", 0.0634, 0.0056, 0.253], ["N", "4e", 0.0495, 0.0762, 0.7942], ["N", "4e", 0.2086, 0.0443, 0.7644], ["N", "4e", 0.2845, 0.7303, 0.0669], ["N", "4e", 0.3134, 0.6249, 0.1465], ["N", "4e", 0.4329, 0.1919, 0.3872], ["N", "4e", 0.4342, 0.0083, 0.2505], ["N", "4e", 0.4363, 0.7332, 0.5492], ["H", "4e", 0.3007, -0.0005, 0.2416], ["H", "4e", 0.5057, 0.5511, 0.6979]], "relaxed_in": "r²SCAN+rVV10", "starting_structure": "a measured one from the Crystallography Open Database"}, "ground_state": {"method": "r²SCAN+rVV10", "program": "dft", "energy_above_hull_meV_per_atom": 220, "band_gap_eV": 3.85, "magnetic_order": "none"}, "notes_on_the_results": {"notes": ["Spin–orbit coupling doesn't change the gap in r²SCAN on this structure, and so is taken not to change HSE06's."]}, "run_times": {"this_property": ["HSE06 single point with band energies (56 atoms, 8 k-points, bands at 6 k-points): 45 s on 16 vCPUs (AMD EPYC).", "r²SCAN single point, 2 runs (56 atoms): 9 s (20 k-points) and 19 s (60 k-points) on 16 vCPUs (AMD EPYC).", "r²SCAN single point with band energies, 3 runs (56 atoms, 20 k-points): from 14 s (bands at 17 k-points) to 28 s (bands at 70 k-points) on 16 vCPUs (AMD EPYC), summing to 61 s.", "r²SCAN+SOC single point with band energies (56 atoms, 20 k-points, with a search for the band edges over many further k-points): 46 s on 16 vCPUs (AMD EPYC).", "Together these used 48 vCPU-minutes.", "Of these, the runs added for a study of the band edges with spin–orbit coupling (methods run: r²SCAN, r²SCAN+SOC) used 36 vCPU-minutes.", "A calculation may also rest on runs that weren't added for it."]}}